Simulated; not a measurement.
{"material": "P4/mmm TiAl(110) on P6₃/mmc Hf₂S(0001)", "family": "joints between two conductors", "design": {"substrate": "Hf2S", "film": "TiAl", "fit": 1}, "method": "One abrupt interface between two stoichiometric slabs in vacuum, at 0 K, with the film strained to the substrate. Indices are on the axes of each space group's standard setting. Each crystal was relaxed beforehand in r²SCAN+rVV10 in VASP. The learned potential PET-MAD ranked its faces and endings, and with D3 chose the arrangement, and but for magnetic metals and some other magnets set the film's thinning and inner displacements and each slab's far face, which DFT holds as they are. r²SCAN+rVV10 in our DFT code (PAW, 480 eV, dipole correction) relaxed up to 6 Å on each side of the interface, and the same atoms of each slab alone, for up to three pairs of endings. The values are those of the pair with the highest work of separation less the cost of its two cuts, which is the potential's less what the bare slabs gain in DFT.", "check_against_measurements": {"summary": "The works were compared with published values for 30 pairs. The 6 pairs of solid elements, whose values rest on estimated surface energies, were 0.27 J/m² off (root mean square), but the 24 of a metal on a carbide, nitride or boride, mostly measured as liquid drops and then raised by 28% (the median by which the solid metals' calculated surface energies exceed their liquids' measured surface tensions), were 1.3 J/m² too high on average, and their differences hardly beat predicting none (1.15 against 1.26 J/m²). The work functions of 41 faces, nearly all of elements, were 0.31 eV off, and 0.11 eV too low on average. Works between other compounds, and the distance, are unchecked. About a fifth of the library was added after this comparison: most of its magnets, ordered alloys and semimetals, every crystal of over 24 atoms, and those with Pr, Nd or a noble gas.", "properties": {"work of separation": {"bar": "missed, with an error in a change of 1.18 J/m², against a bar of 0.45 and 1.44 for predicting no change", "least_change_taken_as_resolved": "1.45 J/m²"}, "contact potential": {"bar": "missed, with an error in a change of 0.41 eV, against a bar of 0.30 and 0.82 for predicting no change", "least_change_taken_as_resolved": "0.45 eV"}}}, "warnings": ["Nothing tests how far the two crystals would react in time, or whether this interface could be grown. Other faces, endings or oxygen contents can give very different values."], "substrate": {"formula": "Hf2S", "space_group": "P6_3/mmc", "lattice_lengths_A": [3.366, 3.366, 11.71], "face": "(0001)", "cells_in_the_ending": 1, "outer_planes_before_relaxing": "Hf, Hf at 2.3 Å", "on_the_relaxed_bare_face": "each element's outermost atom lies at a depth of 0.0 Å for Hf and 4.1 Å for S", "bare_work_function_eV": 4.49}, "film": {"formula": "TiAl", "space_group": "P4/mmm", "lattice_lengths_A": [2.806, 2.806, 4.061], "face": "(110)", "cells_in_the_ending": 1, "outer_planes_before_relaxing": "TiAl, TiAl at 2.0 Å", "on_the_relaxed_bare_face": "each element's outermost atom lies at a depth of 0.0 Å for Al and 0.0 Å for Ti", "note": "The lattice lengths are the unstrained crystal's, and the bare levels the strained film's.", "bare_work_function_eV": 4.18}, "fit": "3 cells of TiAl(110) on 5 of Hf₂S(0001), with [1-1-1] along [1-100], in 49.1 Å² and 66 atoms; the film is strained by +3.0% and −1.5% in the plane and −0.7% along its normal", "values": {"work_of_separation_J_per_m2": 3.58, "shortest_distance_across_A": 2.8, "contact_potential_eV": -0.3}, "standard_errors": {}, "definitions": {"work_of_separation_J_per_m2": "The energy to part the interface into two relaxed slabs, with the film still strained.", "shortest_distance_across_A": "The shortest distance between an atom of the substrate and one of the film.", "contact_potential_eV": "The film's work function less the substrate's, on the bare faces that join."}, "search": ["the learned potential PET-MAD, with D3's dispersion, relaxed 32 placings of 2 pairs of endings, and has a work of separation of 3.77 J/m² for this one", "Hf₂S ends, before relaxing and in one cell of its face, in Hf, Hf at 2.3 Å", "TiAl ends, before relaxing and in one cell of its face, in TiAl, TiAl at 2.0 Å", "TiAl's (110) is (100) on the fcc-like axes that are often used for it"], "other_endings": ["in the same DFT with Hf₂S ending in S, Hf at 1.8 Å, which ranks 1.23 J/m² behind: contact potential −1.85 eV and work of separation 2.32 J/m², with a bare work function of 6.03 eV for Hf₂S and Ti–S nearest across (its joined cell's furthest atom, of Ti, moved 0.33 Å)"], "bonding": "shortest distance across 2.80 Å (Ti–Hf, the film's atom first); contacts within 1.17 times their covalent radii and 0.7 Å of both atoms' shortest: Ti–Hf 18.3 per nm² at 2.80–3.46 Å, Al–Hf 16.3 per nm² at 2.90–3.34 Å", "structure": {"cell_A": [[0.0, 5.83, 0.0], [-8.414, -2.915, 0.0], [0.0, 0.0, 35.84]], "symbols": "S Hf Hf S Hf Hf S Hf Hf S Hf Hf S Hf Hf S Hf Hf S Hf Hf S Hf Hf S Hf Hf S Hf Hf Ti Al Ti Al Ti Al Ti Al Ti Al Ti Al Ti Al Ti Al Ti Al Ti Al Ti Al Ti Al Ti Al Ti Al Ti Al Ti Al Ti Al Ti Al", "substrate_atoms": 30, "positions_from_the_learned_potential_A": [[-6.73, -0.0, 6.9], [-6.73, 1.94, 8.44], [-5.05, 0.97, 10.85], [-6.73, -0.01, 12.62], [-5.08, 0.97, 14.35], [-6.81, 1.86, 16.76], [-3.37, -0.0, 6.9], [-3.36, 1.94, 8.44], [-1.68, 0.97, 10.85], [-3.36, 0.0, 12.63], [-1.72, 0.96, 14.43], [-3.63, 2.04, 16.8], [-5.05, 2.91, 6.9], [-5.05, -0.97, 8.44], [-3.37, 3.89, 10.85], [-5.05, 2.92, 12.63], [-3.32, 3.87, 14.37], [-4.79, -0.88, 16.75], [-0.0, 5.83, 6.9], [-8.41, -0.97, 8.44], [-6.73, -1.94, 10.85], [-0.0, 0.02, 12.64], [-6.7, -1.94, 14.41], [-0.0, 1.97, 16.7], [-1.68, 2.91, 6.9], [-1.68, 4.86, 8.44], [-0.0, 3.89, 10.85], [-1.68, 2.9, 12.62], [-0.01, 3.9, 14.32], [-1.58, 4.79, 16.83], [-6.98, -0.96, 28.94], [-6.98, 1.95, 28.94], [-5.58, 3.41, 26.98], [-5.58, 0.49, 27.02], [-6.98, -0.96, 25.03], [-4.17, -0.96, 25.03], [-5.58, 3.42, 23.09], [-5.58, 0.5, 23.08], [-6.99, -0.97, 21.15], [-4.19, -0.94, 21.11], [-5.61, 3.42, 19.13], [-5.56, 0.56, 19.14], [-4.18, 1.95, 28.94], [-4.18, -0.96, 28.94], [-2.77, 0.49, 26.98], [-2.77, 3.41, 27.02], [-4.17, 1.95, 25.03], [-1.37, 1.95, 25.03], [-2.77, 0.5, 23.09], [-2.77, 3.41, 23.09], [-4.16, 1.99, 21.15], [-1.37, 1.94, 21.11], [-2.77, 0.49, 19.16], [-2.81, 3.46, 19.15], [-1.37, 4.87, 28.94], [-1.37, 1.95, 28.94], [-8.38, 0.49, 26.98], [-8.38, -2.42, 27.02], [-1.37, 4.87, 25.03], [-6.98, 1.95, 25.03], [-8.38, 0.49, 23.08], [-8.39, -2.43, 23.08], [-1.38, 4.84, 21.13], [-6.98, 1.95, 21.1], [-8.37, 0.49, 19.13], [-8.38, -2.51, 19.11]], "relaxed_positions_A": [[-6.73, -0.0, 6.9], [-6.73, 1.94, 8.44], [-5.05, 0.97, 10.85], [-6.73, -0.02, 12.6], [-5.08, 0.97, 14.32], [-6.81, 1.84, 16.75], [-3.37, -0.0, 6.9], [-3.36, 1.94, 8.44], [-1.68, 0.97, 10.85], [-3.36, -0.0, 12.6], [-1.74, 0.96, 14.41], [-3.64, 2.03, 16.77], [-5.05, 2.91, 6.9], [-5.05, -0.97, 8.44], [-3.37, 3.89, 10.85], [-5.05, 2.92, 12.6], [-3.33, 3.87, 14.34], [-4.81, -0.88, 16.72], [-0.0, 5.83, 6.9], [-8.41, -0.97, 8.44], [-6.73, -1.94, 10.85], [-0.01, 0.03, 12.62], [-6.71, -1.95, 14.4], [-0.05, 2.04, 16.69], [-1.68, 2.91, 6.9], [-1.68, 4.86, 8.44], [-0.0, 3.89, 10.85], [-1.69, 2.9, 12.6], [-0.01, 3.91, 14.3], [-1.61, 4.78, 16.78], [-6.96, -0.95, 28.94], [-6.96, 1.97, 28.95], [-5.56, 3.42, 26.98], [-5.56, 0.51, 27.03], [-6.96, -0.95, 25.04], [-4.15, -0.95, 25.04], [-5.56, 3.43, 23.09], [-5.55, 0.52, 23.07], [-6.97, -0.96, 21.13], [-4.17, -0.93, 21.08], [-5.58, 3.43, 19.09], [-5.53, 0.59, 19.12], [-4.16, 1.97, 28.94], [-4.16, -0.95, 28.95], [-2.75, 0.51, 26.98], [-2.75, 3.43, 27.03], [-4.15, 1.97, 25.04], [-1.35, 1.97, 25.04], [-2.75, 0.51, 23.08], [-2.75, 3.43, 23.07], [-4.13, 2.01, 21.13], [-1.34, 1.95, 21.09], [-2.75, 0.5, 19.13], [-2.77, 3.46, 19.13], [-1.35, 4.88, 28.94], [-1.35, 1.97, 28.95], [-8.36, 0.51, 26.98], [-8.36, -2.4, 27.03], [-1.35, 4.88, 25.04], [-6.96, 1.97, 25.04], [-8.35, 0.5, 23.09], [-8.37, -2.41, 23.07], [-1.36, 4.85, 21.11], [-6.95, 1.97, 21.07], [-8.34, 0.52, 19.12], [-8.36, -2.5, 19.1]], "largest_force_eV_per_A": 0.04}, "run_times": ["structure search with the learned potential PET-MAD and D3 (66 atoms): 106 s on 16 vCPUs (AMD EPYC).", "r²SCAN+rVV10 relaxation of a slab in our DFT code, 5 runs (30 to 66 atoms): 24 to 323 s each on 16 vCPUs (AMD EPYC).", "r²SCAN+rVV10 single point of a slab in our DFT code, 5 runs (30 to 66 atoms): 28 to 167 s each on 16 vCPUs (AMD EPYC, Intel Xeon)."]}